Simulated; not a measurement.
{"formula": "Na2O2·8H2O", "space_group": "C2/c", "property": "refractive index and optical absorption", "method": {"name": "r²SCAN+rVV10 by independent particles, moved to HSE06's gap, without excitons, local fields, phonons or spin–orbit coupling", "program": "dft", "known_error": "In our tests on 54 crystals with direct gaps over 1.2 eV, it missed the refractive index measured below the gap by 3% on average, while Abbe numbers were about a quarter too high, and absorption near the edge was often only half the measured."}, "notes": ["Local fields would lower the index and the absorption most for light polarised perpendicular to its chains.", "The remaining notes are on the crystal's structure and ground state.", "The gap in r²SCAN+rVV10 is typically 20 to 30% too narrow, by our tests."], "structure": {"cell": {"a": 14.143, "b": 6.391, "c": 11.007, "beta": 118.22}, "sites": [["Na", "8f", 0.2014, 0.0057, 0.432], ["O", "8f", 0.0192, 0.4772, 0.6983], ["O", "8f", 0.0419, 0.1622, 0.4164], ["O", "8f", 0.1118, 0.1264, 0.7043], ["O", "8f", 0.1449, 0.3035, 0.014], ["O", "8f", 0.2128, 0.3403, 0.3438], ["H", "8f", 0.0215, 0.3075, 0.3754], ["H", "8f", 0.0542, 0.0202, 0.6655], ["H", "8f", 0.0688, 0.174, 0.5157], ["H", "8f", 0.0766, 0.2616, 0.7087], ["H", "8f", 0.081, 0.3689, 0.9347], ["H", "8f", 0.1195, 0.2585, 0.0771], ["H", "8f", 0.1441, 0.4135, 0.2855], ["H", "8f", 0.2375, 0.1308, 0.6923]], "relaxed_in": "r²SCAN+rVV10", "starting_structure": "a calculated one from the Materials Project"}, "values": {"refractive_index_at_long_wavelengths": 1.47, "electronic_permittivity": 2.15, "refractive_index_at_589_nm": 1.48, "refractive_index_at_589_nm_by_polarisation": {"along b": 1.47, "at 46° from a": 1.48, "at 18° from c": 1.48}, "birefringence_at_long_wavelengths": 0.016, "birefringence_at_589_nm": 0.016, "abbe_number": 75, "onset_of_direct_absorption_at_1_per_μm_eV": 5.75, "onset_above_band_gap_eV": 0.14, "onset_of_direct_absorption_at_10_per_μm_eV": 7.93, "direct_absorption_at_589_nm_per_μm": 0, "efficiency_of_an_ideal_solar_cell_0.5_μm_thick_by_direct_absorption_percent": 0.0}, "ground_state": {"method": "r²SCAN+rVV10", "program": "dft", "energy_above_hull_meV_per_atom": 16, "magnetic_order": "none"}, "notes_on_the_results": {"notes": ["Every transition is moved up by 1.30 eV, which makes the least direct gap 5.63 eV, as in HSE06. That is also its band gap, to within 0.02 eV.", "The transition across r²SCAN+rVV10's least direct gap, at Γ, is forbidden or nearly so: its Kane energy 2|p|²/m is under 0.01 eV. The first transition at that point whose mean Kane energy is 1 eV or more lies 2.83 eV higher.", "Some polarisation reaches 1 per μm at 5.74 eV, and each has done so by 6.89 eV. But they don't all reach it at once until 7.43 eV.", "Up to 13 eV, the mean ε₂, smoothed by 0.1 eV, has peaks of 0.23 at 6.0 eV and 1.7 at 11.7 eV.", "The onsets share the error of HSE06's gap. In our tests on crystals other than halides to which it gave 4 to 6 eV, HSE06 missed 14 measured band gaps by 0.4 eV on average, nearly always too narrow, and 28 edges of absorption by as much, either way."]}, "run_times": {"this_property": ["HSE06 single point with band energies (56 atoms, 12 k-points, bands at 6 k-points): 20 s on 16 vCPUs (AMD EPYC).", "r²SCAN+rVV10 single point with independent-particle optics (56 atoms, 48 k-points, 12-point k-mesh for the optics, 213 bands, k·p interpolation between the k-points): 29 s on 16 vCPUs (AMD EPYC).", "r²SCAN+rVV10 single point with independent-particle optics (56 atoms, 48 k-points, 1 k-point for the optics, 79 empty bands): 27 s on 16 vCPUs (AMD EPYC).", "Together these used 20 vCPU-minutes."]}}